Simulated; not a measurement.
{"formula": "Sm2ErYP4", "space_group": "P2/m", "property": "vacancy", "of": {"defect": "P vacancy", "site": ["P", "2n", 0.2565, 0.5, 0.2507], "charge": 0}, "method": {"name": "r²SCAN supercell, relaxed in a fixed cell", "program": "our DFT code", "known_error": "In 25 pure metals the vacancy's energy was 0.3 eV from the measured one on average and up to 1.1 eV off; no alloy or metallic compound was checked, and of magnetic compounds only two oxides, whose O vacancies were 0.3 and 0.9 eV too high."}, "notes": ["It is in a supercell of 48 atoms that repeats every 10.7 Å.", "Its cell was run without spin, so no moment was looked for. The defect shifts the Fermi level of so small a cell, so the energy can lie 0.5 eV above a lone defect's.", "In the compound the chemical potential of P is at most its element's, and wherever it is lower, the vacancy costs less by as much.", "An element's sites are numbered in the order in which the structure lists them.", "The remaining notes are on the crystal's structure and ground state.", "Sm and Er are calculated as trivalent, with their 4f electrons held in the core, so those moments and levels are left out. Their PAW files are pslibrary's, regenerated with an added f projector that was set by agreement with VASP."], "values": {"formation_energy_with_its_atom_put_in_its_element_eV": 3.38, "the_same_with_no_atom_moved_eV": 3.57, "element_as": "black P (space group Cmce; measured enthalpies usually start from red P or else from white P, which lies higher)", "change_of_net_moment_without_4f_moments_muB": null}, "structure": {"cell": {"a": 7.015, "b": 4.051, "c": 7.016, "beta": 109.48}, "sites": [["Sm", "1a", 0, 0, 0], ["Sm", "1f", 0, 0.5, 0.5], ["Er", "1e", 0.5, 0.5, 0], ["Y", "1g", 0.5, 0, 0.5], ["P", "2m", 0.2576, 0, 0.754], ["P", "2n", 0.2565, 0.5, 0.2507]], "relaxed_in": "r²SCAN", "starting_structure": "a calculated one from the Alexandria database"}, "ground_state": {"method": "r²SCAN", "program": "our DFT code", "energy_above_hull_meV_per_atom": 5, "magnetic_order_without_4f_moments": "none"}, "notes_on_the_results": {"notes": ["Of the sites that DFT relaxed, the cheapest is P2.", "Relaxing moves the nearest atoms: 1 Er by 0.11 Å outwards; 2 Y by 0.09 Å outwards; 3 Sm by 0.08 Å outwards.", "A learned potential (PET-OMat) gave DFT its first guesses, and found no other low minimum by pushing the atoms around this vacancy. Also relaxed: P1, 0.02 eV higher (its largest move is Er's 0.12 Å).", "The 4f electrons of Sm and Er are held in the core, so their moments are left out, and their number can't change beside a vacancy."]}, "run_times": {"this_property": ["The learned potential PET-OMat, relaxations of a supercell with a vacancy (47 atoms, 2 defect positions): 17 s on 16 vCPUs (Intel Xeon).", "Our DFT code, r²SCAN relaxation in a fixed cell, 3 runs (18 k-points): from 70 s (48 atoms, 4 steps) to 3.0 min (47 atoms, 4 steps) on 16 vCPUs (Intel Xeon), summing to 5.9 min.", "Our DFT code, r²SCAN single point, 5 runs: from 36 s (47 atoms, 18 k-points) to 9.3 min (47 atoms, 144 k-points) on 16 vCPUs, summing to 14 min.", "Our DFT code, r²SCAN single point (8 atoms, 108 k-points): 18 s on 4 vCPUs (Intel Xeon).", "Together these used 5.3 vCPU-hours.", "Its runs, timed or not, include those on the perfect crystal, but not any shared ones behind its element's energy."]}}